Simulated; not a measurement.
{"step": "AlCl3* → AlCl2* + Cl*", "face": "Mo(321)", "about": "Part of a network of reactions for the thermal atomic layer deposition of Mo on itself. The slab was cut from the crystal at rev-vdW-DF2's lattice (a = 3.149 Å), and is 8.2 Å thick, with its lowest 45% of atoms held. It has narrow (110) terraces, between close-packed steps. In rev-vdW-DF2's tests of this slab with Cl, CO and an adatom, a finer k-mesh than the energies' moved an energy of adsorption by up to 0.02 eV (0.9%), a wider cell (where the site was the same) by 0.010 eV (0.5%), and more held layers by 0.007 eV (0.4%), where the percentages are of those energies' mean size.", "method": "Plane-wave PAW DFT in our DFT code. rev-vdW-DF2 made the structures and vibrations, from starts that learned potentials proposed, and r²SCAN+rVV10, optB88-vdW and RPBE are single points on those structures. optB88-vdW is close kin to rev-vdW-DF2, so their agreement shows little, and RPBE has no dispersion, so it binds large fragments too weakly. A star marks what is adsorbed. Each fragment is alone in its cell on a clean face, where a film that grows is crowded and rough. Energies are electronic, with no zero-point energy unless they say so. The slab is Mo66, with its lowest 30 atoms held, in a cell of 1.11 nm² by 22.5 Å, with a dipole correction. Its k-mesh is 2×2 shifted for structures and 3×3 for energies, which are extrapolated from a Gaussian smearing of 0.2 eV. Each energy had a search for lower electronic states. rev-vdW-DF2's also tested for a magnet, and the other methods have spin only where it found one. Wavenumbers are with the slab held still, so by the reduced mass the stretch of a bond to one of its atoms is too low, by up to about half where that atom is much the lighter. Reactants and products are each at their lowest found, and apart, from runs that aren't among those timed here. For a metal complex that any cycle doses, a whole silane, H2, O2, O3 and N2O, that is only among the forms in which it lands from the gas. Free molecules and solids were relaxed in rev-vdW-DF2 too, in cells and meshes of their own, and each method has one cutoff for them and the slab. Atoms count as bonded within 1.22 times the sum of their covalent radii plus 0.1 Å, and hollows of different stacking aren't told apart.", "search": "The learned potential PET-MAD began 18 scans and 40 guesses with the bonds half made, and refined the lowest, which it also tried at 24 other places. Another learned potential climbed from 32 copies of the lowest tops. DFT tried 3 of the lowest paths, and a lower one may exist. Moves between sites and conformers are taken to be faster than the step. One calculator jumped between all these structures, which is the likely cause of any warning on its trajectory's energy.", "known_errors": ["Against 15 barriers of small molecules on Ru, Rh, Ir and NiAl, derived from measurements (three are those of functionals that match molecular beams, one of them RPBE), the mean absolute error was 0.41 eV (46% of the mean size) in rev-vdW-DF2, 0.50 (55%) in r²SCAN+rVV10, 0.35 (39%) in optB88-vdW and 0.16 (18%) in RPBE. On average rev-vdW-DF2 put the 7 from the gas 0.56 eV (77%) too low, the 5 splittings on the surface 0.29 eV (31%) too low and the 3 recombinations 0.28 eV (22%) too high. In rev-vdW-DF2, 29 differences between them of over 0.2 eV (0.87 on average) were 58% off, and 86% had the right sign. So rev-vdW-DF2 missed our pass mark (0.2 eV and 25%, with differences under 50% off and 85% right in sign). RPBE met it. Trends between faces are barely tested. No measured case had a halogen, a precursor or a large ligand, or was on Mo or a silicide.", "In all 26 whole reactions that were checked against tabulated enthalpies (of metal halides, carbonyls and RuO₄), all four methods put the way from the gaseous precursor to the film too far uphill, by a mean 1.6 to 1.9 eV a molecule (47% to 57% of the mean size). Their spread doesn't show this error, and how it's shared among the steps is unknown.", "A random 162 steps were searched again on PET-MAD alone, about three times as hard and from another seed. In rev-vdW-DF2 its top was over 0.1 eV lower (about 14% of a typical barrier) in 24, and that much higher in 11. Only 10 of the lower ones were converged saddles that lead to the products, and those were at most 0.5 eV lower.", "As a test of the program alone, VASP made r²SCAN+rVV10 single points on the same structures for 1099 steps of smaller fragments without spin. Its barriers differed from our DFT code's by a mean 0.004 eV (0.6% of their mean size), and by at most 0.03."], "outcome": "The top is a saddle that was converged on DFT's forces, with a negative curvature along its mode. DFT relaxations from its two sides gave the structures before and after it. Those could stop at 0.05 eV/Å, so either may be a shelf and no true minimum.", "top_above_the_reactants_eV": {"rev-vdW-DF2": 0.13, "r²SCAN+rVV10": 0.13, "optB88-vdW": 0.15, "RPBE": 0.16, "range": "0.03 eV, 21% of their mean size (0.02 eV without RPBE)"}, "top_above_the_free_molecule_eV": {"rev-vdW-DF2": -3.39, "r²SCAN+rVV10": -3.75, "optB88-vdW": -3.29, "RPBE": -2.08, "range": "1.67 eV, 53% of their mean size (0.46 eV without RPBE)", "signs": "agree"}, "reaction_energy_eV": {"rev-vdW-DF2": -0.72, "r²SCAN+rVV10": -0.76, "optB88-vdW": -0.69, "RPBE": -0.81, "range": "0.12 eV, 16% of their mean size (0.07 eV without RPBE)", "signs": "agree"}, "rates": {"about": "By transition-state theory, at kT/h over the highest in free energy of the top and the two sides, with no tunnelling, diffusion or count of equivalent paths. Where two fragments meet, a constant is per site, and is to be multiplied by both coverages. The adsorbate's atoms vibrate harmonically on a rigid slab, with imaginary modes and those under 50 cm⁻¹ raised to that, which understates the entropy of what is loosely bound.", "°C": [200, 300, 400], "forward": {"rev-vdW-DF2_zero_point_change_to_the_top_eV": -0.01, "rev-vdW-DF2_prefactor_over_the_top_at_300_°C_per_s": "3.1e+12", "log10_rate_constant_per_s": {"rev-vdW-DF2": [11.2, 11.5, 11.6], "r²SCAN+rVV10": [11.2, 11.4, 11.6], "optB88-vdW": [11.0, 11.3, 11.5], "RPBE": [10.9, 11.2, 11.4], "range": [0.3, 0.3, 0.2], "range_without_RPBE": [0.2, 0.2, 0.1]}}, "backward": {"rev-vdW-DF2_zero_point_change_to_the_top_eV": -0.01, "rev-vdW-DF2_prefactor_over_the_top_at_300_°C_per_s": "2.1e+12", "log10_rate_constant_per_s": {"rev-vdW-DF2": [3.3, 4.9, 6.0], "r²SCAN+rVV10": [2.8, 4.5, 5.7], "optB88-vdW": [3.4, 4.9, 6.0], "RPBE": [2.1, 3.9, 5.1], "range": [1.3, 1.0, 0.9], "range_without_RPBE": [0.6, 0.4, 0.3]}}, "from_the_gas": {"about": "Of an ideal gas that is trapped at every collision, and then either leaves or takes this step, on 15 sites a nm².", "collisions_per_site_and_s_at_10_Pa": [7000.0, 6400.0, 5900.0], "log10_chance_per_collision": {"rev-vdW-DF2": [0.0, 0.0, 0.0], "r²SCAN+rVV10": [0.0, 0.0, 0.0], "optB88-vdW": [0.0, 0.0, 0.0], "RPBE": [0.0, 0.0, 0.0], "range": [0.0, 0.0, 0.0], "range_without_RPBE": [0.0, 0.0, 0.0]}}}, "in_rev-vdW-DF2": {"apart": {"AlCl3*": "Al to 5 Mo; Cl to 1 Mo (×2); Cl to 2 Mo", "AlCl2*": "Al to 6 Mo; Cl to 2 Mo; Cl to 1 Mo", "Cl*": "Cl to 2 Mo"}, "along_the_path": {"before": {"eV_against_the_top_on_the_structures_mesh": -0.13, "parting_Al1–Cl2_Å": 2.25, "bonded": "Al to 5 Mo; Cl to 1 Mo (×2); Cl to 2 Mo"}, "top": {"eV_against_the_top_on_the_structures_mesh": 0.0, "parting_Al1–Cl2_Å": 2.52, "bonded": "Al to 6 Mo; Cl to 1 Mo (×2); Cl to 2 Mo"}, "after": {"eV_against_the_top_on_the_structures_mesh": -0.65, "parting_Al1–Cl2_Å": 3.63, "bonded": "Al to 6 Mo; Cl to 3 Mo; Cl to 1 Mo; Cl to 2 Mo"}}, "at_the_top": {"bonds_to_the_slab_Å": {"Al1–Mo(s)": [2.61, 2.7, 2.85, 3.06, 3.15, 3.24], "Cl2–Mo(s)": [2.56], "Cl3–Mo(s)": [2.65], "Cl4–Mo(s)": [2.59, 2.72]}, "own_bonds_Å": {"Al1–Cl2": 2.52, "Al1–Cl3": 2.29, "Al1–Cl4": 2.37}, "bader_charge_e": -0.67, "bader_charges_e": {"Al1": 1.53, "Cl2": -0.71, "Cl3": -0.75, "Cl4": -0.74}, "work_function_eV": {"clean": 4.45, "with_it": 4.53}, "d_band_centre_of_the_bonded_atoms_when_clean_eV": -0.2, "largest_move_of_a_slab_atom_Å": 0.1, "wavenumbers_cm-1": "105i 62 73 83 133 142 160 176 200 252 317 334", "structure_Å": "Al1 0.00 0.00 0.92; Cl2 2.29 0.50 1.84; Cl3 -0.64 2.00 1.84; Cl4 -1.34 -1.46 2.22; Mo(s) -0.95 -0.11 -1.51; Mo(s) 1.09 -1.98 -1.40; Mo(s) 2.11 0.42 -0.71; Mo(s) 0.00 2.34 -0.70; Mo(s) -2.90 -0.89 0.07; Mo(s) -0.88 -2.81 0.06"}}, "doubts": ["Some of these results are doubtful; see the notes after them."], "notes_on_the_results": {"doubts": ["On PET-MAD the molecule broke as it landed in 101 of 112 tries, so it probably also has a faster way to split than this one."]}, "run_times": ["a search for a fragment's poses with the learned potential PET-MAD (70 atoms): 873 s on 16 vCPUs (Intel Xeon).", "a search for a step's saddles with the learned potential PET-MAD (70 atoms): 338 s on 16 vCPUs (AMD EPYC).", "rev-vdW-DF2 search for a saddle and its ends in our DFT code, with the learned potential PET-MAD choosing the steps (70 atoms): 1,520 s on 16 vCPUs (Intel Xeon).", "rev-vdW-DF2 relaxation of a slab in our DFT code (66 atoms): 29 s on 16 vCPUs (AMD EPYC).", "rev-vdW-DF2 single point on a slab in our DFT code, with a search for lower electronic states, 3 runs (66 to 70 atoms): 15 to 304 s each on 16 vCPUs (AMD EPYC).", "r²SCAN+rVV10 single point on a slab in our DFT code, with a search for lower electronic states, 2 runs (66 to 70 atoms): 109 to 174 s each on 16 vCPUs (AMD EPYC, Intel Xeon).", "optB88-vdW single point on a slab in our DFT code, with a search for lower electronic states, 2 runs (66 to 70 atoms): 31 to 60 s each on 16 vCPUs (AMD EPYC, Intel Xeon).", "RPBE single point on a slab in our DFT code, with a search for lower electronic states, 2 runs (66 to 70 atoms): 29 to 41 s each on 16 vCPUs (AMD EPYC).", "searches for saddles and their ends with a learned potential, and not DFT (70 atoms): 25 s on one shared H100.", "rev-vdW-DF2 force constants of an adsorbate by finite differences in our DFT code (70 atoms): 538 s on 16 vCPUs (Intel Xeon)."]}